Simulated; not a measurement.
{"formula": "TiCl3", "space_group": "C2/m", "property": "electric field gradients and quadrupole couplings", "method": {"name": "r²SCAN+U+rVV10 (U = 1.4 eV on Ti)", "program": "dft", "known_error": "In our tests on 74 crystals, none a known magnet or with a U, 83 quadrupole couplings lay typically 10% from the measured ones, but small ones can be far off, and in four salts with nearly degenerate d orbitals Fe's Mössbauer splittings were mostly 1.6 to 3 times too large."}, "notes": ["The gradients are for atoms at rest. Vzz is the tensor's principal value of largest size. A coupling is the size of eQVzz/h, for the isotope's tabulated quadrupole moment Q (Stone, IAEA, INDC(NDS)-0833, 2021). A site's number counts its element's sites in the structure's order.", "The gradients are those of the magnetic state, whose order, uneven filling of the orbitals or slight distortion can give a site a gradient or an asymmetry that the structure's symmetry forbids. Where it makes a site's atoms differ, the largest is given. An NQR line leaves out the hyperfine field of that order, which would split it.", "The remaining notes are on the crystal's structure and ground state.", "In our tests on five chlorides and bromides, the gap in r²SCAN with a U was up to 1.5 eV too narrow.", "r²SCAN+U+rVV10 can choose the wrong magnetic order, or give one to a crystal that really has none.", "A U can give moments to a compound with one d electron that really has none, as it does the metal SrVO₃, and VO₂, whose ions really pair.", "With a U, an order of the d orbitals can distort a crystal far more than it really does."], "caution": "The crystal's structure or ground state is in some doubt; see the notes after the results.", "values": {"sites": {"Ti": {"Vzz_1e21_V_per_m2": 6.52, "asymmetry": 0.01, "isotope": "49Ti", "quadrupole_coupling_size_MHz": 38.9, "highest_NQR_line_MHz": 8.34}, "Cl1": {"Vzz_1e21_V_per_m2": -5.85, "asymmetry": 0.5, "Vzz_axis": "at 89° to its shortest bond (to Ti)", "isotope": "35Cl", "quadrupole_coupling_size_MHz": 11.6, "highest_NQR_line_MHz": 6.01}, "Cl2": {"Vzz_1e21_V_per_m2": -8.15, "asymmetry": 0.32, "Vzz_axis": "at 89° to its shortest bond (to Ti)", "isotope": "35Cl", "quadrupole_coupling_size_MHz": 16.1, "highest_NQR_line_MHz": 8.18}}}, "structure": {"cell": {"a": 6.093, "b": 10.834, "c": 5.868, "beta": 90.01}, "sites": [["Ti", "4g", 0, 0.1607, 0], ["Cl", "4i", 0.153, 0, 0.7602], ["Cl", "8j", 0.1821, 0.3242, 0.7654]], "relaxed_in": "r²SCAN+U+rVV10 (U = 1.4 eV on Ti)", "starting_structure": "a calculated one from the Materials Project"}, "ground_state": {"method": "r²SCAN+U+rVV10", "program": "dft", "energy_above_hull_meV_per_atom": 0, "magnetic_order": "antiferromagnetic"}, "notes_on_the_results": {"notes": ["By Löwdin's projections, Cl1's p orbital along the axis of Vzz holds 1.87 electrons, and the two across it 1.78 each on average; Cl2's p orbital along the axis of Vzz holds 1.90 electrons, and the two across it 1.77 each on average. These counts move charge from anions to cations, so they compare only between sites with like neighbours, and to about 0.03 electron. In our tests an imbalance of under 0.2 electron followed the gradient poorly.", "The remaining notes are on the crystal's structure and ground state.", "The crystal's relaxation began in space group P-31m with 8 atoms in the primitive cell, and didn't keep that symmetry.", "The electrons with a U may settle in several states, and this is the lowest that a search found in this cell."]}, "run_times": {"this_property": ["r²SCAN+U+rVV10 single point with electric field gradients (16 atoms, 96 k-points, spin-polarised): 21 s on 16 vCPUs (AMD EPYC).", "r²SCAN+U+rVV10 single point (16 atoms, 96 k-points, spin-polarised): 25 s on 16 vCPUs (AMD EPYC).", "Together these used 12 vCPU-minutes."]}}